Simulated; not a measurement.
{"material": "amorphous Ge₁₈Sb₁₇Se₆₅", "nominal_atomic_percent": {"Ge": 18.0, "Sb": 17.0, "Se": 65.0}, "how_its_cells_were_made": "A learned potential (a NEP) cooled 6 melts of about 100 atoms (starting temperature 1200 K) at 0.7 K/ps, under 0.3 GPa, and another, PET-MAD, annealed them. VASP, in r²SCAN+rVV10 without spin, then relaxed each glass's atoms and volume at 0 K. The melts were cooled under a load, which was chosen to bring six trial glasses near their measured densities. So fast a quench leaves more disorder than a real glass has, and the composition may really crystallise or unmix.", "cells": 6, "density": {"method": "The volume that VASP's r²SCAN+rVV10 gave after the learned potential's quench.", "known_error": "It was about 4% under the measured density in 32 chalcogenide glasses and films.", "g_per_cm3": 4.61}, "thermal_conductivity": {"method": "Calculated by the harmonic theory of Allen and Feldman, in r²SCAN+rVV10 without spin, by our plane-wave PAW DFT code. That relaxed each cell's atoms again at its volume, to 0.003 eV/Å, and found its force constants by perturbation theory, at 300 eV and Γ. They were interpolated to 4×4×4 wavevectors, with the long-ranged forces of the Born charges. Those forces are left out in cells 1 and 6, where the filled and empty levels at that k-point, which may be a defect's, lie within 0.5 eV, and the levels there are smeared by 0.05 eV. A mode's diffusivity sums its couplings to the others by the heat flux, and we gave that sum's delta function a Gaussian's standard deviation of 0.36 to 0.39 meV, which is four spacings of the lower half of the modes. The modes have Bose–Einstein statistics, and the structure is frozen at every temperature. Anharmonicity, the long free paths of sound waves, any electrons' heat and a film's interfaces are left out.", "known_error": "It usually reads low, and it failed its check on changes. For about 35 chalcogenide glasses and films at room temperature, it gave a median of about 0.75 of the measured value, and 0.6 to 1.15 for eight in ten. Most bulk selenides read about 0.7, as did Ge₂Sb₂Te₅, the best-measured film, while one laboratory's films and two Te-rich glasses mostly read high. It followed the changes among bulk Ge–Ga–Se glasses, but among like tellurides it did worse than assuming none. Other temperatures are unchecked, and many such glasses soften or crystallise below 600 K.", "numerical_tests": "In tests on about ten chalcogenide cells, another k-point moved the value at 300 K by up to 4%, and the recommended 500 eV by about 1% at most. Leaving out the Born charges' forces lowered it by 2 to 6%. VASP's force constants, with our own sum, gave 7% more in one cell. Twice the atoms moved GeSe₂'s by −1 ± 3%.", "cautions": ["Some of these results are doubtful; see the notes after them."], "at_300_k_w_per_m_k": 0.147, "its_standard_error_over_the_cells": 0.002, "by_cell_at_300_k_w_per_m_k": {"1": 0.145, "2": 0.143, "3": 0.143, "4": 0.145, "5": 0.154, "6": 0.151}, "thermal_diffusivity_at_300_k_mm2_per_s": 0.114, "by_temperature_w_per_m_k": {"100 K": 0.133, "150 K": 0.141, "200 K": 0.144, "250 K": 0.146, "300 K": 0.147, "400 K": 0.148, "500 K": 0.149, "600 K": 0.149}, "notes_on_the_results": {"cautions": ["In cells 1 and 6, some interpolated modes away from Γ are imaginary, and are left out."]}}, "minimum_thermal_conductivity": {"method": "Cahill and Pohl's formula, for comparison, with the speeds of sound from Voigt's averages of VASP's r²SCAN+rVV10 elastic constants. For those a learned potential proposed how the ions follow a strain.", "known_error": "It reads high. For about 35 chalcogenides, the value at 300 K was a median 1.3 times the measured one, and 1.1 to 2.1 for eight in ten. Such cells' Young's moduli average about 14% under the measured ones, so the speeds are probably a little low.", "longitudinal_and_transverse_speeds_km_per_s": [2.22, 1.17], "at_300_k_w_per_m_k": 0.26, "at_high_temperature_w_per_m_k": 0.26}, "thermodynamics": {"method": "Our harmonic sums over the same r²SCAN+rVV10 modes of our DFT code, at constant volume.", "known_error": "They weren't checked against measurements. They leave out anharmonicity, expansion, the glass transition and the configurational entropy.", "heat_capacity_j_per_g_k": {"100 K": 0.207, "150 K": 0.245, "200 K": 0.263, "250 K": 0.273, "300 K": 0.279, "400 K": 0.285, "500 K": 0.288, "600 K": 0.289}, "vibrational_entropy_at_300_k_j_per_k_and_mole_of_atoms": 41.9, "zero_point_energy_mev_per_atom": 25.9}, "vibrations": {"method": "Our sums over the same harmonic r²SCAN+rVV10 modes and Allen–Feldman diffusivities of our DFT code, with the cells pooled. A participation ratio is 1 where all atoms share a mode's energy equally.", "known_error": "They weren't checked against measurements. In four cells of various glasses, VASP's wavenumbers agreed within about 5 cm⁻¹ (root mean square). So small a cell describes the lowest band poorly, and overstates a localised mode's participation ratio.", "columns": ["per cent of the modes", "their mean diffusivity in mm²/s", "per cent of the conductivity at 300 K", "their mean participation ratio at Γ", "per cent of the infrared intensity at Γ, by the Born charges of cells 2, 3, 4 and 5"], "by_wavenumber_per_cm": {"0 to 20": [2.7, 0.48, 12.0, 0.39, 0.2], "20 to 40": [8.6, 0.282, 22.3, 0.46, 1.3], "40 to 60": [10.7, 0.205, 20.0, 0.46, 2.1], "60 to 80": [11.5, 0.154, 16.1, 0.45, 3.9], "80 to 100": [11.0, 0.117, 11.7, 0.43, 5.9], "100 to 120": [7.8, 0.078, 5.5, 0.35, 5.8], "120 to 140": [5.1, 0.054, 2.4, 0.25, 4.2], "140 to 160": [2.7, 0.032, 0.8, 0.14, 4.4], "160 to 180": [2.9, 0.032, 0.8, 0.1, 10.6], "180 to 200": [8.6, 0.039, 2.9, 0.2, 12.5], "200 to 220": [7.6, 0.035, 2.3, 0.2, 9.6], "220 to 240": [3.4, 0.012, 0.3, 0.08, 4.4], "240 to 260": [3.1, 0.019, 0.5, 0.09, 8.8], "260 to 280": [5.5, 0.023, 1.0, 0.11, 11.0], "280 to 300": [5.5, 0.021, 0.9, 0.1, 9.6], "300 to 320": [3.1, 0.018, 0.4, 0.08, 5.1], "320 to 340": [0.3, 0.005, 0.0, 0.04, 0.7]}}, "dielectric_response": {"method": "Perturbation theory in r²SCAN+rVV10 by our DFT code, on one shifted k-point, with the ions' part from the harmonic modes at Γ. One soft mode can dominate that part in a cell, so these are medians over cells 2, 3, 4 and 5.", "known_error": "These weren't checked against measurements, and defect levels in a quenched cell's gap can inflate them. In 99 chalcogenide cells the electronic constant was a median 6% above that of a method in VASP, and the static one 9%.", "electronic_dielectric_constant": 7.6, "static_dielectric_constant": 14.5, "mean_born_charges_e": {"Ge": 2.52, "Sb": 2.82, "Se": -1.45}}, "run_times": ["r²SCAN+rVV10 relaxation, perturbation theory and Allen–Feldman sums in our DFT code, 2 runs (98 to 102 atoms): 956 to 1,070 s each on 16 vCPUs (AMD EPYC).", "r²SCAN+rVV10 relaxation, perturbation theory with a field and Allen–Feldman sums in our DFT code, 4 runs (98 to 102 atoms): 975 to 1,247 s each on 16 vCPUs (AMD EPYC)."]}